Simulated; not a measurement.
{"formula": "Na4LiAt5", "space_group": "R-3m", "property": "spin–orbit splittings at the band edges", "method": {"name": "r²SCAN with spin–orbit coupling", "program": "dft", "known_error": "In our tests on 11 semiconductors with no atom heavier than tellurium, r²SCAN's split-off energies were typically 5% under the measured ones (in Carrier and Wei, arXiv:cond-mat/0403409), while its gaps are usually too narrow, and its spin splittings have had only one test against measurement (Sakano et al., arXiv:1205.3005)."}, "notes": ["The bands, and so the gap, were made self-consistent with spin–orbit coupling, with no atom moved.", "The crystal has an inversion, which with time reversal keeps every level twofold, so no band's spins are split.", "The remaining notes are on the crystal's structure and ground state.", "Nearly all the compounds of At from which the hull is built are copies of like elements' compounds, so a missing competing phase is likelier than usual.", "Spin–orbit coupling, left out unless a result names it, is strong in At. In our r²SCAN tests it raised four astatides' formation energies by 0.2 eV per At atom, lowered KAtF₄'s by as much, and narrowed the astatides' gaps by up to 0.9 eV.", "The gap in r²SCAN+rVV10 is typically 20 to 30% too narrow, by our tests.", "With spin–orbit coupling a gap in r²SCAN+rVV10 is usually too narrow, so it needn't be nearer the real one than the gap without."], "caution": "Some of these results are doubtful; see the notes after them.", "values": {"r²SCAN_gap_without_the_coupling_eV": 3.29, "r²SCAN_gap_with_the_coupling_eV": 2.39, "valence_top_at": "Γ", "conduction_bottom_at": "Γ", "valence_spin_splitting_meV": 0, "valence_spin_splitting_coefficient_α_eV_Å": 0, "conduction_spin_splitting_meV": 0, "conduction_spin_splitting_coefficient_α_eV_Å": 0}, "structure": {"cell": {"a": 4.591, "c": 56.613}, "sites": [["Na", "6c", 0, 0, 0.2007], ["Na", "6c", 0, 0, 0.3979], ["Li", "3a", 0, 0, 0], ["At", "3b", 0, 0, 0.5], ["At", "6c", 0, 0, 0.0986], ["At", "6c", 0, 0, 0.3032]], "relaxed_in": "r²SCAN+rVV10", "starting_structure": "a guess, made by putting other elements into another crystal's structure, with its cell estimated from like compounds, by learned potentials and a fit to DFT's volumes"}, "ground_state": {"method": "r²SCAN+rVV10", "program": "dft", "energy_above_hull_meV_per_atom": 4, "magnetic_order": "none"}, "notes_on_the_results": {"notes": ["Without the coupling, the valence edge at Γ has three levels within 11 meV. With it, the second pair of levels there lies 13 meV lower than the first, and the third 137 meV lower. The closest fit to one threefold level has a split-off energy of 130 meV. That doesn't count as a value, since without the coupling another level lies only 102 meV beyond them, and may be among those pairs.", "Without the coupling, the conduction edge isn't a threefold level that lies clear of the other bands, so it gets no split-off energy."]}, "run_times": {"this_property": ["r²SCAN single point, 2 runs (10 atoms): 10 s (25 k-points) and 23 s (128 k-points) on 4 vCPUs (Intel Xeon).", "r²SCAN single point with band energies, 3 runs (10 atoms, 25 k-points): from 14 s (bands at 7 k-points) to 29 s (bands at 35 k-points) on 4 vCPUs (Intel Xeon), summing to 57 s.", "r²SCAN+SOC single point with band energies (10 atoms, 25 k-points, with a search for the band edges over many further k-points): 4.3 min on 16 vCPUs (Intel Xeon).", "Together these used 76 vCPU-minutes."]}}